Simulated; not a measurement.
{"formula": "MgCr3Pd12", "space_group": "P4/mmm", "property": "magnetic ground state among collinear orders", "method": {"name": "r²SCAN", "program": "dft", "known_error": "On metals of V to Ni other than oxides and halides in our tests, it told rightly whether a magnet has a net moment or is an antiferromagnet in 82 of 96, made strong magnets' net moments 14% too large on average, and gave moments to 13 of 22 that have no magnetic order. Its competing phases and elements may have used any of our builds. Put on one zero, their energies agreed within 0.13 meV per atom in nine of ten, but about one magnetic run in fifty ended in another state."}, "notes": ["The moments are spins alone, and a site's is that within a sphere whose radius is about 0.4 of its atom's shortest bond.", "A label such as Cr1 counts that element's sites, in the structure's order.", "Plain r²SCAN's moments in the antiferromagnetic metals that we tested were about right where the measured ones are large, but 1 to 2 μB too high where those are about 2 μB or less. Plain r²SCAN also gives moments, small or large, to many metals that have no magnetic order."], "caution": "Some of these results are doubtful; see the notes after them.", "values": {"magnetic_order": "antiferromagnetic", "kind_of_order_is_decided_in_this_method": true, "net_moment_μB_per_formula_unit": 0.0, "site_moments_μB": {"Cr1": [3.46, -3.46], "Cr2": [3.4, -3.4]}, "list_of_orders": [{"order": "the ground state's order (spins opposed in all of the Cr1–Cr2 pairs at 3.87 Å, all of the Cr1–Cr1 pairs at 3.90 Å and all of the Cr2–Cr2 pairs at 7.86 Å)", "energy_meV_per_magnetic_atom": -151}, {"order": "spins opposed in all of the Cr1–Cr2 pairs at 3.87 Å, all of the Cr1–Cr1 pairs at 3.90 Å and none of the Cr2–Cr2 pairs at 7.86 Å", "energy_meV_per_magnetic_atom": -147}, {"order": "spins opposed in none of the Cr1–Cr2 pairs at 3.87 Å, all of the Cr1–Cr1 pairs at 3.90 Å and all of the Cr2–Cr2 pairs at 7.86 Å", "energy_meV_per_magnetic_atom": -35}, {"order": "parallel spins", "energy_meV_per_magnetic_atom": 0}]}, "structure": {"cell": {"a": 3.901, "c": 15.621}, "sites": [["Mg", "1a", 0, 0, 0], ["Cr", "1b", 0, 0, 0.5], ["Cr", "2g", 0, 0, 0.2507], ["Pd", "1c", 0.5, 0.5, 0], ["Pd", "1d", 0.5, 0.5, 0.5], ["Pd", "2h", 0.5, 0.5, 0.2515], ["Pd", "4i", 0, 0.5, 0.1275], ["Pd", "4i", 0, 0.5, 0.3756]], "relaxed_in": "r²SCAN", "starting_structure": "a calculated one from the Alexandria database"}, "ground_state": {"method": "r²SCAN", "program": "dft", "energy_above_hull_meV_per_atom": 0}, "notes_on_the_results": {"notes": ["By their coarse meshes of k-points, the list's energies can be several meV off.", "Spins are opposed in all of the Cr1–Cr2 pairs at 3.89 Å and in all of the Cr1–Cr1 pairs at 3.90 Å.", "This is the lowest state found from 13 collinear starts. The list's distances and energies, per Cr, are from rougher runs with fewer k-points, on the structure relaxed from parallel spins. With the two compared states relaxed and with the full k-points, this state lies 152 meV per Cr below parallel spins. The list leaves out further states, from −22 up."]}}